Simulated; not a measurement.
{"formula": "BaCu4SnP2", "space_group": "P4/mmm", "property": "optical response and colour of a metal", "method": {"name": "r²SCAN", "program": "dft", "known_error": "In our tests on 21 metals, its reflectance near 633 nm missed the measured one by 4 percentage points in the median, but by 19 to 28 in copper, TiN and AuAl₂, and in an earlier test by 38 in VN."}, "notes": ["The spectrum is that of independent particles, without local fields or spin–orbit coupling. The free electrons' damping isn't calculated, but taken as 0.1 eV. The transitions between bands are smeared by 0.1 eV, and their lifetimes, which would smooth peaks and dips, are left out.", "A reflectance is a flat surface's at normal incidence, and the colour is that of its mirror reflection in daylight. They and ε are means over polarisations. The film is free-standing and has that mean ε, and the sunlight is AM1.5G. The sphere is far smaller than the wavelength, and a value for a range is a mean over photon energy. The dip is the lowest clear local minimum from 390 to 750 nm, and its place is only rough.", "r²SCAN puts the filled d bands of Cu too high, so any transitions from them begin too low, in a true metal by some tenths of an eV.", "The lowest plasmon is taken as the first energy at which ε₁ rises through zero with an ε₂ under 2, or under 5 if that zero is sharp. The strongest peak of energy loss can lie far higher. Over 8 eV ε₁ often grazes zero, so the plasmon can be many eV wide, and another zero could have counted. Its energy hasn't been tested against measurement.", "The remaining notes are on the crystal's structure and ground state.", "r²SCAN puts grey tin, the reference for Sn, about 0.1 eV per atom too far below white tin, the metal (against the real difference in Mehl et al., arXiv:2010.07168). So a metal's formation energy can be about 0.1 eV too high for each Sn atom, as our fit to measured intermetallics also finds, with a wide scatter. That changes its energy above the hull only where elemental Sn is a competing phase."], "values": {"unscreened_plasma_energy_of_free_electrons_eV": 4.3, "least_unscreened_plasma_energy_over_polarisations_eV": 3.27, "polarisation_of_plasmon_and_onset": "across c", "lowest_plasmon_eV": 13.01, "interband_onset_eV": null, "reflectance_percent": {"450 nm": 31, "550 nm": 42, "633 nm": 48, "650 nm": 49}, "permittivity_at_633_nm": {"ε1": -1.5, "ε2": 12}, "dip_in_reflectance": {"wavelength_nm": 450, "reflectance_percent": 31}, "interband_ε2": {"0.5 eV": 22, "0.75 eV": 16, "1 eV": 16, "1.25 eV": 18, "1.5 eV": 17, "2 eV": 11, "3 eV": 7.8, "5 eV": 6.9}, "plasmonic_quality_−ε1/ε2_at_633_nm": 0.12, "colour_CIELAB": {"L*": 71, "a*": 1, "b*": 13, "C*": 13}, "sunlight_absorbed_by_an_opaque_piece_percent": 50, "daylight_through_a_10_nm_film_percent": 41, "width_of_hyperbolic_range_eV": 0.0, "absorption_of_a_small_sphere_in_water_um2_per_um3": {"400 to 700 nm": 21, "700 to 1350 nm": 8.7}, "mean_interband_ε2_from_800_to_2500_nm": 18}, "structure": {"cell": {"a": 4.027, "c": 9.356}, "sites": [["Ba", "1a", 0, 0, 0], ["Cu", "4i", 0, 0.5, 0.3124], ["Sn", "1b", 0, 0, 0.5], ["P", "2h", 0.5, 0.5, 0.2008]], "relaxed_in": "r²SCAN", "starting_structure": "a calculated one from the Alexandria database"}, "ground_state": {"method": "r²SCAN", "program": "dft", "energy_above_hull_meV_per_atom": 48, "magnetic_order": "none"}, "notes_on_the_results": {"notes": ["The free electrons' plasma energy is 4.30 eV (4.7 across c and 3.3 along c). The plasmon is given for light polarised across c, where the crystal conducts best. That polarisation's ε₁ first rises through zero at 1.18 eV, but with an ε₂ of 11 that is too damped to count as a plasmon. The lowest zero that is sharp, or has little loss, is the plasmon at 13.01 eV.", "Up to 8 eV, the mean ε₂ of the transitions between bands has local peaks of 20 at 1.4 eV and 12 at 3.9 eV. For light polarised across c, the ε₂ of the transitions between bands is already over 1 at 0.3 eV, the lowest energy that is looked at, so no onset is given. A clear window, in which it stays under 1 just above the plasmon, is looked for only where the plasmon lies under 5 eV.", "At 633 nm, depending on the polarisation, it reflects 46% across c and 52% along c, a contrast of 6 points.", "Between 0.5 and 5 eV, a small sphere of it in water absorbs with its most prominent peak at 2.56 eV, where its cross-section for each volume is 26 μm² per μm³ and ε is −0.96 + 7.9i for the polarisation that absorbs most. By 5 eV that cross-section has risen further, to 68. The sphere's plasmon needs ε₁ near −3.5 and a small ε₂.", "From 2.07 eV to 2.64 eV, ε₁ is negative for one polarisation and positive for another, and that is the widest of several such stretches. But to count as hyperbolic it has to be larger in size than ε₂ in both, and no such range is 0.05 eV wide. Within that stretch it comes nearest at 2.43 eV, where ε is 1.4 + 8.2i across c and −1.6 + 9.1i along c."]}, "run_times": {"this_property": ["r²SCAN single point with independent-particle optics (8 atoms, 384 k-points, 192-point k-mesh for the optics, 107 bands, k·p interpolation between the k-points): 53 s on 4 vCPUs (AMD EPYC)."]}}